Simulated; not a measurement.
{"formula": "C4H10Cl4HfSe2", "space_group": "P2_1", "property": "spin–orbit splittings at the band edges", "method": {"name": "r²SCAN with spin–orbit coupling", "program": "dft", "known_error": "In our tests on 11 semiconductors with no atom heavier than tellurium, r²SCAN's split-off energies were typically 5% under the measured ones (in Carrier and Wei, arXiv:cond-mat/0403409), while its gaps are usually too narrow, and its spin splittings have had only one test against measurement (Sakano et al., arXiv:1205.3005)."}, "notes": ["The bands, and so the gap, were made self-consistent with spin–orbit coupling, with no atom moved.", "Coordinates of k are in the reciprocal axes of the conventional cell.", "The remaining notes are on the crystal's structure and ground state.", "In a crystal of molecules, the gap in r²SCAN+rVV10 was typically 35 to 45% narrower than by G₀W₀ in our tests."], "values": {"r²SCAN_gap_without_the_coupling_eV": 3.78, "r²SCAN_gap_with_the_coupling_eV": 3.73, "valence_top_at": "near k = (0, 0, 0.04)", "conduction_bottom_at": "near k = (0, 0.17, 0)", "valence_spin_splitting_meV": 1, "valence_spin_splitting_coefficient_α_eV_Å": "under 0.05", "conduction_spin_splitting_meV": 22, "conduction_spin_splitting_coefficient_α_eV_Å": 0.13}, "structure": {"cell": {"a": 7.407, "b": 11.528, "c": 8.067, "beta": 116.03}, "sites": [["Hf", "2a", 0.1816, -0.0008, 0.2578], ["C", "2a", 0.0253, 0.0882, 0.7456], ["C", "2a", 0.3083, 0.3542, 0.6537], ["C", "2a", 0.3994, 0.8813, 0.9517], ["C", "2a", 0.449, 0.0077, 0.9503], ["H", "2a", 0.0582, 0.1225, 0.6362], ["H", "2a", -0.0116, -0.0035, 0.7265], ["H", "2a", 0.0973, 0.6364, 0.2472], ["H", "2a", 0.2198, 0.3063, 0.7081], ["H", "2a", 0.2474, 0.8602, 0.8508], ["H", "2a", 0.2762, 0.4465, 0.6462], ["H", "2a", 0.2822, 0.3211, 0.5186], ["H", "2a", 0.4049, 0.5312, 0.9398], ["H", "2a", 0.4489, 0.0313, 0.819], ["H", "2a", 0.504, 0.8274, 0.9235], ["Se", "2a", 0.2584, 0.1136, 0.981], ["Se", "2a", 0.4096, 0.825, 0.1846], ["Cl", "2a", 0.0361, 0.6504, 0.7443], ["Cl", "2a", 0.0772, 0.3957, 0.9939], ["Cl", "2a", 0.1996, 0.8725, 0.4938], ["Cl", "2a", 0.4891, 0.0998, 0.442]], "relaxed_in": "r²SCAN+rVV10", "starting_structure": "a measured one from the Crystallography Open Database"}, "ground_state": {"method": "r²SCAN+rVV10", "program": "dft", "energy_above_hull_meV_per_atom": 53, "magnetic_order": "none"}, "notes_on_the_results": {"notes": ["Without the coupling, neither edge is a threefold level that lies clear of the other bands, so no split-off energy is given.", "Spins at the valence edge: the band's two branches lie 1.5 meV apart. The edge lies 0.036 Å⁻¹ from Γ, where time reversal makes them meet, and under 1 meV higher than the band there. Near Γ they have no splitting that is linear in k, or one with a coefficient under 0.05 eV Å. The fit gives about 0.033, which is too small to be resolved here.", "Spins at the conduction edge: the band's two branches lie 22 meV apart. The edge lies 0.091 Å⁻¹ from Γ, where time reversal makes them meet, and 6.5 meV lower than the band there. Near Γ they part by 2αk, with a linear coefficient α of 0.13 eV Å along [0 1 0], 0.07 along [2 0 −1], and next to nothing at right angles to both. The spins point towards the point or away from it, in a radial pattern. Their component along any one axis makes up at most 80% of their squared length, with each direction of k weighted by its splitting squared. But the spin–orbit field that splits the branches keeps less to one axis than the spins do, since they follow it more fully along some axes than along others. The field's share, which is the largest α² over the sum of α² along α's three principal axes, is 76%, and counts as the overall share. Rashba's pattern makes up 1% of the spins' squared length, with the same weights."]}, "run_times": {"this_property": ["r²SCAN single point, 2 runs (42 atoms): 16 s (20 k-points) and 34 s (72 k-points) on 16 vCPUs (Intel Xeon).", "r²SCAN single point with band energies, 2 runs (42 atoms, 20 k-points): 24 s (bands at 5 k-points) and 69 s (bands at 68 k-points) on 16 vCPUs (Intel Xeon).", "r²SCAN+SOC single point with band energies (42 atoms, 20 k-points, with a search for the band edges over many further k-points): 3.7 min on 16 vCPUs (Intel Xeon).", "Together these used 97 vCPU-minutes."]}}